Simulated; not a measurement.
{"formula": "FeRh2Pt6", "space_group": "P4_2/mnm", "property": "magnetocrystalline anisotropy and orbital moments", "method": {"name": "r²SCAN with spin–orbit coupling, in the projected form, by second variation, summed by tetrahedra, without the spins' canting", "program": "dft", "known_error": "On 20 ferromagnetic metals in our tests, given their measured structures and orders, it had the measured easy direction for 16 and the anisotropy constant within a factor of two for 10, but another order can reverse its sign. r²SCAN has no unique form for spins that can tilt. On 60 random magnets with small cells, in the DFT code but with smearing, older PAW data and coarser k-meshes, the spin–orbit part in its multicollinear form, which we trust less, differed from the projected form's by a median of 21%, and had the other sign for 6."}, "notes": ["With so heavy an element, second variation can be a third off a self-consistent result.", "The anisotropy is for 0 K, and includes the dipolar energy. We haven't tested the orbital moments against measurements.", "An element's sites are numbered as they come in the structure.", "The remaining notes are on the crystal's structure and ground state.", "r²SCAN puts the magnetic metals Cr, Fe and Co too low in energy beside many of their compounds, so one that has been made can seem unstable, most of all where that element is among its competing phases.", "r²SCAN can give a metal moments that are too large, or that the real one lacks, and can choose the wrong order."], "values": {"anisotropy_constant_MJ_per_m3": -1.92, "anisotropy_energy_meV_per_magnetic_atom": -1.6, "easy_plane_at_right_angles_to": "c", "direction_is_clear_of_the_k_point_error": true, "field_that_turns_it_out_of_the_plane_T": 9.3, "spin_magnetisation_T": 0.52, "orbital_moments_μB": {"spins along c": {"Fe": 0.055, "Rh": 0.018, "Pt1": 0.044, "Pt2": 0.042}, "spins along [110]": {"Fe": 0.067, "Rh": 0.033, "Pt1": 0.053, "Pt2": 0.036}}}, "structure": {"cell": {"a": 8.269, "c": 3.862}, "sites": [["Fe", "2a", 0, 0, 0], ["Rh", "4f", 0.3377, 0.3377, 0], ["Pt", "4g", 0.3389, 0.6611, 0], ["Pt", "8i", 0.0011, 0.3273, 0]], "relaxed_in": "r²SCAN", "starting_structure": "a calculated one from the Alexandria database"}, "ground_state": {"method": "r²SCAN", "program": "dft", "energy_above_hull_meV_per_atom": 2, "magnetic_order": "ferromagnetic"}, "notes_on_the_results": {"notes": ["Spin–orbit coupling is added to the collinear state by second variation. In r²SCAN the spin moments within atomic spheres are Fe 3.52, Rh 0.56, Pt1 0.26, Pt2 0.22 μB. The magnetic atoms are taken to be those of Fe.", "The spins lie in the plane at right angles to c. Along c they cost 1.58 meV per magnetic atom more, so K = −1.92 MJ/m³, to within about 0.35 from the k-points and how they are summed.", "In meV per magnetic atom, the energy along [110] less that along c is made of −1.03 from spin–orbit coupling in second variation with smearing, −0.58 from removing the smearing and +0.03 from the dipolar fields between the atoms (without a sample's shape). Half the change in each element's spin–orbit energy is Fe −0.02, Rh +0.09, Pt −0.48. That splits what two elements cause together equally between them, and would add up to the first part if second order were exact. Here the shares add up to −0.41, which is far from it, so they are at best a rough guide to which element causes the anisotropy.", "Orbital moments are means over a site's atoms, projected on orthogonalised (Löwdin) atomic orbitals, in second variation, and positive where parallel to the atom's spin.", "As a magnet it has no easy axis, and so no magnetic hardness.", "The dipolar part is summed over the spin density of the run without spin–orbit coupling. It leaves out each atom's field on itself, taking an atom to be all the points that lie nearest to it.", "In its projected form, r²SCAN sees the spin density only along the direction that is being tested, so a tilt of the spins away from that direction has no exchange field. Symmetry lets the spins cant when they lie along some of these directions. The projected form leaves out the energy of that canting, which can exceed the whole anisotropy, and reverse its sign.", "By the DFT code's own check, second variation's spin–orbit part may be off even in sign, through terms of higher order in the coupling or too coarse a k-mesh.", "The finest k-mesh has 6,750 points. The directions' energies are summed on it by tetrahedra, which have no smearing but converge more slowly with the k-mesh. The density, the spin and orbital moments and the elements' shares have a Gaussian smearing of 0.1 eV. The PAW data and the cutoff, of 627 eV, are the defaults of the DFT code."]}, "run_times": {"this_property": ["r²SCAN single point (18 atoms, 250 k-points, spin-polarised): 90 s on 8 vCPUs (Intel Xeon).", "NumPy and SciPy, dipolar sum over the spin density: 19 s on 8 vCPUs (Intel Xeon).", "r²SCAN single point with force-theorem magnetic anisotropy, continued from the converged state, 2 runs (18 atoms, 250 k-points, spin-polarised): 18 min (2,000-point k-mesh for the non-self-consistent bands) and 36 min (6,750-point k-mesh for the non-self-consistent bands) on 8 vCPUs (Intel Xeon).", "Together these used 7.4 vCPU-hours."]}}